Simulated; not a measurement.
{"formula": "CsAuBr3", "space_group": "I4/mmm", "property": "an insulator's quasiparticle gap, with spin–orbit coupling", "method": {"name": "G₀W₀ with spin–orbit coupling, starting from the crystal as relaxed in r²SCAN+rVV10", "program": "dft", "run_in": "G₀W₀ with spin–orbit coupling", "as_run": ["G₀W₀ from r²SCAN, by the DFT code, on the structure that r²SCAN+rVV10 relaxed in the DFT code, with the screening's full dependence on frequency and without phonons. Each band edge is then moved as spin–orbit coupling moves it in r²SCAN."], "by_quantity": ["band gap, least direct gap: G₀W₀ from r²SCAN, plus r²SCAN's shift by spin–orbit coupling"], "in_general": "One step of many-body perturbation theory corrects the band edges, usually r²SCAN's. With elements beyond Ni, each then moves as spin–orbit coupling moves it in r²SCAN. Excitons and phonons are left out. On 23 heavy-atom crystals it missed measured gaps by 0.2 eV on average and 0.9 at worst, mostly too wide. Beyond those, CsF's was 0.8 too narrow. Those tests extrapolated the basis, where this calculation takes the DFT code's correction for it, and their errors needn't hold where compact d or f levels form a band edge. The DFT code calculates the quasiparticle levels, and r²SCAN's with and without the coupling. Our own scripts extrapolate the first in k-points, apply the DFT code's correction for the incomplete basis, interpolate them onto the crystal's denser bands, and add the coupling's effect.", "caveats": ["No parameter was fitted to measurement, but r²SCAN is G₀W₀'s usual start here because it came nearest to measured gaps in tests, which may have included this crystal."]}, "notes": ["G₀W₀ from r²SCAN, by the DFT code, on the structure that r²SCAN+rVV10 relaxed in the DFT code, with the screening's full dependence on frequency and without phonons. Each band edge is then moved as spin–orbit coupling moves it in r²SCAN."], "caution": "Some of these results are doubtful; see the notes after them.", "structure": {"cell": {"a": 7.677, "c": 11.26}, "sites": [["Cs", "4d", 0, 0.5, 0.25], ["Au", "2a", 0, 0, 0], ["Au", "2b", 0, 0, 0.5], ["Br", "4e", 0, 0, 0.2174], ["Br", "8h", 0.2704, 0.2704, 0]], "relaxed_in": "r²SCAN+rVV10", "starting_structure": "a calculated one from the Materials Project"}, "values": {"band_gap_by_G₀W₀_plus_r²SCAN's_shift_by_spin–orbit_coupling_in_eV": 0.89, "least_direct_gap_by_G₀W₀_plus_r²SCAN's_shift_by_spin–orbit_coupling_in_eV": 0.94, "excess_of_the_least_direct_gap_over_the_band_gap_by_G₀W₀_plus_r²SCAN's_shift_by_spin–orbit_coupling_in_eV": 0.05}, "notes_on_the_results": {"notes": ["Band gap in G₀W₀, with spin–orbit coupling: 0.89 eV, indirect, from a point near k = (0.4, 0, 0) to a point near k = (0.5, 0, 0.21). At their nearest, the two edges' k-points lie 0.14 Å⁻¹ apart. The least direct gap is 0.94 eV, at a point near k = (0.45, 0, 0.03). Here k is in the reciprocal axes of the conventional cell. Without the coupling the band gap is 0.90 eV. The steps and the error that follow are of that gap.", "In r²SCAN without rVV10, G₀W₀'s two edge states lie 0.43 eV apart. With bare exact exchange in place of r²SCAN's exchange and correlation they would lie 3.9 eV apart, so screening takes back 3.0 eV. The quasiparticles' weights Z are 0.70 at the top and 0.70 at the bottom.", "Convergence: 128 k-points, with the screening and the empty bands cut off at 100 eV, give an unconverged 0.85 eV between the final edge states. Extrapolating the mesh, from 64 and 128 points, changes that by +0.05 eV. The DFT code's own correction for the incomplete basis, taken from two further runs on that finer mesh, one without it and one with it and with the program's own choice of bands and screening cutoff, changes those states' separation by 0.00 eV. An edge lies between the mesh's points, where the correction is interpolated. The numerical error is about ±0.26 eV, mostly from the basis. That error's share from the basis isn't measured for this crystal, but is taken as 40% of the correction, and at least 0.25 eV.", "The compact d levels of Au converge very slowly with the basis in GW, so where they form a band edge, the gap rests on the DFT code's correction for that basis, and may be off by a few tenths of an eV. But its accuracy isn't established for Au, where the error may be larger."], "on_the_method": {"caveats": ["The compact d levels of Au converge very slowly with the basis in GW, so where they form a band edge, the gap rests on the DFT code's correction for that basis, and may be off by a few tenths of an eV. But its accuracy isn't established for Au, where the error may be larger.", "An edge lies between the mesh's points, where the correction is interpolated. The numerical error is about ±0.26 eV, mostly from the basis. That error's share from the basis isn't measured for this crystal, but is taken as 40% of the correction, and at least 0.25 eV."], "uncertainty_of_the_calculation": {"band gap": "0.26 eV"}}}, "run_times": {"this_calculation": ["G₀W₀@r²SCAN quasiparticle energies with their ground state (10 atoms, 16 k-points, 803 bands, 100 eV screening cutoff): 26 s on 4 vCPUs (AMD EPYC).", "G₀W₀@r²SCAN quasiparticle energies with their ground state, 2 runs (10 atoms, 803 bands, 100 eV screening cutoff): 18 s (3×3×3 k-mesh) and 2.2 min (4×4×4 k-mesh) on 16 vCPUs.", "G₀W₀@r²SCAN quasiparticle energies with their ground state (10 atoms, 128 k-points, 803 bands, 100 eV screening cutoff): 34 s on 60 vCPUs (AMD EPYC).", "r²SCAN+rVV10 single point with band energies, 3 runs (10 atoms, 75 k-points): from 7 s (bands at 11 k-points) to 9 s (bands at 13 k-points) on 4 vCPUs (AMD EPYC), summing to 23 s.", "G₀W₀@r²SCAN quasiparticle energies without the basis correction, with their ground state (10 atoms, 128 k-points, 803 bands, 100 eV screening cutoff): 4.2 min on 16 vCPUs (Intel Xeon).", "G₀W₀@r²SCAN quasiparticle energies with the basis correction, with their ground state (10 atoms, 128 k-points, 435 bands, 100 eV screening cutoff): 3.3 min on 16 vCPUs (Intel Xeon).", "r²SCAN single point, 2 runs (10 atoms): 5 s (3×3×3 k-mesh) and 8 s (5×5×5 k-mesh) on 4 vCPUs (AMD EPYC).", "r²SCAN single point with band energies, 5 runs (10 atoms, 75 k-points): from 7 s (bands at 11 k-points) to 13 s (bands at 60 k-points) on 4 vCPUs (AMD EPYC), summing to 48 s.", "r²SCAN+SOC single point with band energies (10 atoms, 75 k-points, with a search for the band edges over many further k-points): 32 s on 16 vCPUs (AMD EPYC).", "Together these used 3.5 vCPU-hours."]}}